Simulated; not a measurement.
{"formula": "Rb2TeO4", "space_group": "Ama2", "property": "spin–orbit splittings at the band edges", "method": {"name": "r²SCAN with spin–orbit coupling", "program": "dft", "known_error": "In our tests on 11 semiconductors with no atom heavier than tellurium, r²SCAN's split-off energies were typically 5% under the measured ones (in Carrier and Wei, arXiv:cond-mat/0403409), while its gaps are usually too narrow, and its spin splittings have had only one test against measurement (Sakano et al., arXiv:1205.3005)."}, "notes": ["The bands, and so the gap, were made self-consistent with spin–orbit coupling, with no atom moved.", "Coordinates of k are in the reciprocal axes of the conventional cell.", "The remaining notes are on the crystal's structure and ground state.", "The gap in r²SCAN is typically 20 to 30% too narrow, by our tests."], "structure": {"cell": {"a": 8.476, "b": 10.936, "c": 6.692}, "sites": [["Rb", "4a", 0, 0, 0], ["Rb", "4b", 0.25, 0.1944, 0.4887], ["Te", "4b", 0.25, 0.3498, 0.0181], ["O", "4b", 0.25, 0.4236, 0.7731], ["O", "4b", 0.25, 0.4688, 0.2098], ["O", "8c", 0.0766, 0.2545, 0.0555]], "relaxed_in": "r²SCAN", "starting_structure": "a calculated one, made by putting other elements into a structure from the Materials Project or the Crystallography Open Database and relaxing it with the learned potential PET-OMat"}, "values": {"r²SCAN_gap_without_the_coupling_eV": 3.49, "r²SCAN_gap_with_the_coupling_eV": 3.49, "valence_top_at": "near k = (0, 0.48, 0.01)", "conduction_bottom_at": "Γ", "valence_spin_splitting_meV": 1, "conduction_spin_splitting_meV": 0, "conduction_spin_splitting_coefficient_α_eV_Å": "under 0.05"}, "ground_state": {"method": "r²SCAN", "program": "dft", "energy_above_hull_meV_per_atom": 15, "magnetic_order": "none"}, "notes_on_the_results": {"notes": ["Without the coupling, neither edge is a threefold level that lies clear of the other bands, so no split-off energy is given.", "Spins at the valence edge: the band's two branches lie within 1 meV of each other. The edge is a valley away from the k-points at which time reversal makes them meet, so it has no linear coefficient.", "Spins at the conduction edge: the band's two branches lie within 1 meV of each other. Near Γ they have no splitting that is linear in k, or one with a coefficient under 0.05 eV Å.", "The remaining notes are on the crystal's structure and ground state.", "The crystal lies 15 meV per atom above another structure of this formula, one built by analogy with a form of Li₂TeO₄, in space group P4_122."]}, "run_times": {"this_property": ["r²SCAN+SOC single point with band energies (14 atoms, 45 k-points, with a search for the band edges over many further k-points): 29 s on 16 vCPUs (AMD EPYC)."]}}